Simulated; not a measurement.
{"formula": "Sn3Se4", "space_group": "R-3m", "property": "optical response and colour of a metal", "method": {"name": "r²SCAN+rVV10", "program": "dft", "known_error": "In our tests on 21 metals, its reflectance near 633 nm missed the measured one by 4 percentage points in the median, but by 19 to 28 in copper, TiN and AuAl₂, and in an earlier test by 38 in VN."}, "notes": ["The spectrum is that of independent particles, without local fields or spin–orbit coupling. The free electrons' damping isn't calculated, but taken as 0.1 eV. The transitions between bands are smeared by 0.1 eV, and their lifetimes, which would smooth peaks and dips, are left out.", "A reflectance is a flat surface's at normal incidence, and the colour is that of its mirror reflection in daylight. They and ε are means over polarisations. The film is free-standing and has that mean ε, and the sunlight is AM1.5G. The sphere is far smaller than the wavelength, and a value for a range is a mean over photon energy.", "Local fields would change ε most for light polarised perpendicular to its layers.", "The lowest plasmon is taken as the first energy at which ε₁ rises through zero with an ε₂ under 2, or under 5 if that zero is sharp. The strongest peak of energy loss can lie far higher."], "structure": {"cell": {"a": 4.046, "c": 39.178}, "sites": [["Sn", "3a", 0, 0, 0], ["Sn", "6c", 0, 0, 0.2409], ["Se", "6c", 0, 0, 0.1295], ["Se", "6c", 0, 0, 0.3756]], "relaxed_in": "r²SCAN+rVV10", "starting_structure": "a calculated one from the Alexandria database"}, "values": {"unscreened_plasma_energy_of_free_electrons_eV": 2.51, "least_unscreened_plasma_energy_over_polarisations_eV": 1.7, "polarisation_of_plasmon_and_onset": "across c", "lowest_plasmon_eV": 1.29, "interband_onset_eV": null, "width_of_clear_window_above_plasmon_eV": 0.0, "reflectance_percent": {"450 nm": 48, "550 nm": 44, "633 nm": 37, "650 nm": 35}, "permittivity_at_633_nm": {"ε1": 16, "ε2": 4.8}, "interband_ε2": {"0.5 eV": 57, "0.75 eV": 28, "1 eV": 12, "1.25 eV": 5.2, "1.5 eV": 2.1, "2 eV": 5.6, "3 eV": 21, "5 eV": 9.1}, "colour_CIELAB": {"L*": 72, "a*": -3, "b*": -5, "C*": 6}, "sunlight_absorbed_by_an_opaque_piece_percent": 54, "daylight_through_a_10_nm_film_percent": 30, "width_of_hyperbolic_range_eV": 0.0, "absorption_of_a_small_sphere_in_water_um2_per_um3": {"400 to 700 nm": 7.2, "700 to 1350 nm": 10}, "mean_interband_ε2_from_800_to_2500_nm": 17}, "ground_state": {"method": "r²SCAN+rVV10", "program": "dft", "energy_above_hull_meV_per_atom": 39, "magnetic_order": "none"}, "notes_on_the_results": {"notes": ["The free electrons' plasma energy is 2.51 eV (2.8 across c and 1.7 along c). The plasmon is given for light polarised across c, where the crystal conducts best. With the transitions between bands, the lowest plasmon lies at 1.29 eV, where that polarisation's ε₁ rises through zero and ε₂, with the free electrons' part, is 1.5. By axis, the lowest plasmons are: 1.29 eV across c and none under 8 eV (a zero at 0.14 eV is too damped) along c.", "Up to 8 eV, the mean ε₂ of the transitions between bands has a local peak of 22 at 3.0 eV. For light polarised across c, the ε₂ of the transitions between bands is already over 1 at 0.3 eV, the lowest energy that is looked at, so no onset is given. But it falls under 1 higher up. Counting only energies below 5 eV, it stays there longest from 1.35 eV, and that stretch ends at 1.74 eV. It is over 1 at the plasmon, so no clear window, in which it would stay under 1, opens there.", "At 633 nm, depending on the polarisation, it reflects 38% across c and 34% along c, a contrast of 4 points.", "Between 0.5 and 5 eV, a small sphere of it in water absorbs with its most prominent peak at 1.20 eV, where its cross-section for each volume is 44 μm² per μm³ and ε is −3.3 + 2.0i for the polarisation that absorbs most. By 5 eV that cross-section has risen further, to 58. The sphere's plasmon needs ε₁ near −3.5 and a small ε₂.", "From 1.30 eV to 1.45 eV, ε₁ is negative for one polarisation and positive for another, and that is the widest of several such stretches. But to count as hyperbolic it has to be larger in size than ε₂ in both, and no such range is 0.05 eV wide. Within that stretch it comes nearest at 1.32 eV, where ε is 0.82 + 1.4i across c and −4.3 + 9.4i along c."]}, "run_times": {"this_property": ["r²SCAN+rVV10 single point with independent-particle optics (7 atoms, 432 k-points, 52 empty bands): 24 min on 4 vCPUs (AMD EPYC)."]}}